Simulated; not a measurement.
{"formula": "NbS3", "space_group": "P-1", "property": "point defect", "of": {"defect": "O on S's site", "site": ["S", "2i", 0.3779, 0.3764, 0.1857]}, "method": {"name": "HSE06 supercell at one k-point, with the atoms held where r²SCAN+rVV10 left them after a search in PBEsol, and corrected for its size", "program": "VASP 6.6.1, with our DFT code for the band gap and the permittivities, and pydefect 0.10.1 for the correction", "known_error": "This sort of defect wasn't checked systematically, but donors' levels deeper than 0.1 eV were 0.3 eV from measured ones on average, and anion vacancies' 0.5 eV."}, "notes": ["An electron that might trap itself beside it wasn't sought. Only the nearest neighbours are listed, so longer bonds may be left out."], "caution": "Some of these results are doubtful; see the notes after them.", "structure": {"cell": {"a": 4.995, "b": 6.755, "c": 9.184, "alpha": 90.07, "beta": 97.19, "gamma": 90.02}, "sites": [["Nb", "2i", 0.2137, 0.0973, 0.3447], ["Nb", "2i", 0.2166, 0.6492, 0.3537], ["S", "2i", 0.0244, 0.6229, 0.8127], ["S", "2i", 0.0352, 0.133, 0.837], ["S", "2i", 0.26, 0.3661, 0.544], ["S", "2i", 0.2651, 0.8856, 0.5633], ["S", "2i", 0.3661, 0.8678, 0.1564], ["S", "2i", 0.3779, 0.3764, 0.1857]], "relaxed_in": "r²SCAN+rVV10", "starting_structure": "a calculated one from the Materials Project"}, "values": {"host_band_gap_eV": 1.09, "stable_charges": [2, 1, 0, -1], "transition_levels": [{"charges": "+2/+1", "above_valence_band_eV": 0.2, "below_conduction_band_eV": 0.89}, {"charges": "+1/0", "above_valence_band_eV": 0.56, "below_conduction_band_eV": 0.54}, {"charges": "0/-1", "above_valence_band_eV": 0.88, "below_conduction_band_eV": 0.21}]}, "ground_state": {"method": "r²SCAN+rVV10", "program": "our DFT code", "energy_above_hull_meV_per_atom": 21, "magnetic_order": "none"}, "notes_on_the_results": {"notes": ["Charges from +2 to −2 were calculated, in a supercell of 64 atoms whose images lie 11.4 Å apart. There, at one mean-value k-point, away from Γ, VASP relaxed 20 defect structures with PBEsol, and then, with r²SCAN+rVV10, the best at each charge that the defect held. A relaxation stops, often at its first step in the second functional, once it is predicted to gain under 4 meV more in the first or 8 meV in the second, and that gain is counted. One that runs out of steps may have up to 50 meV left. The size correction (after Kumagai and Oba) uses a static permittivity of 6.5 to 13.2 by axis. Of three sites it is on the one that is lowest at a charge of 0, by 0.04 and 0.05 eV in PBEsol. Its other charges were started only there, and on another site its levels may differ. Of the six sites that S has, only three were calculated.", "VASP then ran HSE06 on five of the defect's structures and on the perfect cell, with the atoms held. Those are the states that were stable in r²SCAN or might become so, and the hybrid hasn't tested any other charge. The valence-band top is the perfect cell's highest level, moved by r²SCAN's step from its k-point to the true top, and the gap of 1.1 eV is HSE06's by our DFT code.", "As the Fermi level rises through the gap, the defect's charge goes from +2 to +1, then 0, then −1. (+2/+1) lies 0.20 eV above the valence-band top and 0.89 eV below the conduction-band bottom. (+1/0) lies 0.56 eV above the valence-band top and 0.54 eV below the conduction-band bottom. (0/−1) lies 0.88 eV above the valence-band top and 0.21 eV below the conduction-band bottom.", "Counting from the valence-band top, the study from r²SCAN+rVV10's energies, in the same gap, has (+2/+1) at 0.34 eV; (+1/0) at 0.70 eV; (0/−1) at 0.92 eV.", "At a charge of 0, it has 2 Nb at 2.00 Å, where S had 1 S at 2.01 Å (of which 1 S is now 2.59 Å away), and lies 0.7 Å off the site. At a charge of −1, with one unpaired electron and 71% of the atoms' spin on two Nb, it has 2 Nb at 2.00 Å, where S had 1 S at 2.01 Å (of which 1 S is now 2.65 Å away), and lies 0.7 Å off the site. At a charge of +1, with one unpaired electron and 72% of the atoms' spin on two Nb, it has 2 Nb at 2.01 Å, where S had 1 S at 2.01 Å (of which 1 S is now 2.48 Å away), and lies 0.7 Å off the site. At a charge of +2, it has 2 Nb at 2.01 Å, where S had 1 S at 2.01 Å (of which 1 S is now 2.49 Å away), and lies 0.7 Å off the site.", "That near the valence-band top, and at so high a charge, (+2/+1) may not lie in the gap at all, given the error of the correction for the cell's size.", "The remaining notes are on the crystal's structure and ground state.", "The crystal lies 21 meV per atom above another structure of this formula, one from the Materials Project in space group P2_1/m.", "In r²SCAN+rVV10, a gap as narrow as this crystal's is often half the real one, or less."]}, "run_times": {"this_property": ["Our DFT code, r²SCAN single point, 2 runs (16 atoms): 10 s (36 k-points) and 17 s (128 k-points) on 4 vCPUs.", "Our DFT code, r²SCAN single point with band energies, 2 runs (16 atoms, 84 k-points): 8 s (bands at 76 k-points) and 23 s (bands at 230 k-points) on 16 vCPUs.", "Our DFT code, r²SCAN single point with band energies, 3 runs (16 atoms): from 12 s (84 k-points, bands at 30 k-points) to 19 s (84 k-points, bands at 15 k-points) on 4 vCPUs, summing to 49 s.", "Our DFT code, HSE06 single point with band energies (16 atoms, 64 k-points, bands at 5 k-points): 87 s on 32 vCPUs (AMD EPYC).", "Our DFT code, r²SCAN DFPT Γ-point phonons, permittivity and Born charges with their ground state (16 atoms, 128 k-points, further k-points of its own for the field's response): 3.3 min on 16 vCPUs (AMD EPYC).", "pydefect, finite-size charge corrections, 23 runs: 2 to 4 s each on 4 vCPUs, summing to 49 s.", "Its runs, timed or not, include those on the perfect crystal, and the semilocal search for the defect's structures."]}}